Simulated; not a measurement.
{"material": "amorphous SiO₂/largely crystalline HfO₂ with an oxide layer of 75% Ba and 25% Y", "family": "dipole layers between amorphous silica and largely crystalline hafnia", "design": {"dopant": "Ba", "codopant": "Y", "share": 25}, "added_cations_1e14_per_cm2": {"Ba": 5.44, "Y": 1.81}, "method": "Learned potentials made this structure. NEP89 quenched the two films, and PET-MAD relaxed them, and then, with every mass set to 25 u, melted the middle of the stack at 5000 K, held it at 3200 K for 4.5 ps, cooled it to 1400 K in 9 ps and then to 100 K, and relaxed it. r²SCAN at 500 eV (PAW, Γ point, dipole correction) then relaxed it for up to 12 steps, towards 0.12 eV/Å. Atoms tagged 0 stayed where the potentials put them, and those tagged 2 moved as one body. The undoped stacks' and crystalline oxides' values were calculated beforehand in the DFT code, with the same PAW files. A threshold shift is the vacuum step of a blank, which is the same stack with a layer of HfO₂, less this stack's.", "check_against_measurements": "This method missed its check: for six elements, differences between mean shifts were 0.32 V off, where 0.25 was allowed and predicting no change gives 0.44. That supports a large change's direction, and not its size. The other quantities are unchecked. No measured shift was compared for Ba. Measured with Y alone, in other stacks: −0.14 V for 0.1 nm of its oxide, and −0.22 V for 0.7 nm (Zheng et al., IEEE Transactions on Electron Devices, 2022).", "limits": "There is no silicon channel, gate metal or fixed charge, and the layer was put at the interface by hand. The potentials have no explicit long-range electrostatics. PET-MAD's energies favour large dipoles more than r²SCAN's do, so it probably exaggerates differences between layers. The slab's free faces can set its gap. The melt's height is fixed by an assumed volume for each oxide, which the added thickness mostly repeats.", "note": "This is one small glass. Its step scatters from glass to glass by 0.6 to 1.2 V, depending on the layer, so only the mean of many is a prediction. A state's shares are as the DFT code divides it among the atoms, and another division would give other shares.", "zero_of_the_shifts": "The blank only adds HfO₂ to HfO₂, which should shift nothing, yet its vacuum step lies 0.26 ± 0.05 V from that of the stack with no layer, for an unknown cause. So the zero of these shifts is unsure by about that much, and those from the blank were mostly more negative than the measured ones.", "threshold_shift_of_all_cells_V": {"mean": -1.22, "standard_error": 0.086, "cells": 128, "mean_from_the_stack_with_no_layer": -0.955}, "r2SCAN": {"vacuum_step_hafnia_less_silica_eV": -0.255, "slab_gap_eV": 4.26, "highest_filled_state_shares": {"O": 0.94, "Si": 0.0, "Hf": 0.03, "Y": 0.0, "Ba": 0.02}, "lowest_empty_state_shares": {"O": 0.69, "Si": 0.17, "Hf": 0.04, "Y": 0.01, "Ba": 0.09}, "threshold_shift_V": -1.521, "largest_force_left_eV_per_angstrom": 0.097, "dopants": {"Ba": {"effective_coordination_number": 5.79, "oxygen_bond_angstrom": 2.721, "share_of_its_oxygens_on_Si": 0.36, "share_of_its_oxygens_on_Hf": 0.71}, "Y": {"effective_coordination_number": 5.23, "oxygen_bond_angstrom": 2.234, "share_of_its_oxygens_on_Si": 0.36, "share_of_its_oxygens_on_Hf": 0.73}}, "Si_O_Si_bridges": 43, "oxygens_on_one_Si": 10, "O_O_bonds": 0}, "structure_from_the_learned_potentials": {"cell_angstrom": [10.5, 10.5, 30.0], "elements": "O O Si O Si Si Si O O O O Si O O O O O O O Si O Si O Si O Si Si O O Si O Si O O O O O Si O O Si O Si Si O O Si O O O O Si Si O O O Si O Si O O O O O O O O Si O Si Si O O O O O Hf O O Hf Hf Hf O O Hf O O O O O Hf O O Hf Hf Hf Hf O O O O O Hf O Hf O O O Hf O O O O O O O Hf Hf Hf Hf Hf O Hf Hf O O O O O O Hf O O Hf O O O Hf O O Hf O O O O O O Y Ba O Ba O O O Ba Ba Ba Ba Y O O", "tags": "10101110010010010110101010010010010000111011101000000100111001110110001011212111111121122221121212111121122121122222111111212111111121111221111111111111111111111", "positions_angstrom": [[3.519, 0.988, 9.876], [4.858, 1.587, 7.671], [4.891, 6.746, 9.57], [4.294, 5.002, 6.75], [8.553, 5.429, 17.122], [1.922, 2.559, 12.38], [1.017, 7.884, 11.109], [9.667, 4.363, 6.154], [8.791, 8.791, 8.297], [8.537, 1.368, 12.172], [9.619, 6.216, 7.817], [8.195, 3.984, 6.775], [3.151, 5.531, 12.987], [8.882, 0.385, 5.203], [7.023, 5.058, 6.419], [7.106, 6.157, 13.388], [2.601, 3.229, 5.938], [1.926, 0.986, 11.829], [7.073, 2.246, 10.123], [2.325, 1.642, 6.039], [9.667, 4.846, 16.132], [7.65, 1.052, 6.048], [0.52, 8.18, 12.609], [9.894, 7.629, 8.554], [1.962, 9.165, 10.588], [5.708, 5.776, 7.006], [1.197, 8.036, 6.278], [7.231, 4.718, 10.968], [0.794, 8.129, 7.875], [0.125, 5.529, 6.723], [5.511, 7.924, 10.509], [8.999, 10.402, 8.303], [2.305, 1.253, 7.642], [2.37, 5.274, 15.6], [0.942, 1.291, 5.296], [7.701, 0.554, 7.6], [5.988, 5.991, 8.594], [3.509, 1.893, 8.549], [6.719, 10.249, 11.077], [5.806, 3.851, 13.202], [2.865, 5.323, 11.442], [0.524, 9.231, 5.425], [5.603, 9.116, 11.605], [2.865, 10.47, 10.953], [7.846, 4.132, 17.957], [8.339, 3.732, 8.371], [9.338, 2.835, 12.231], [3.242, 3.494, 8.558], [4.696, 9.592, 7.115], [5.389, 7.23, 6.345], [7.774, 2.646, 5.996], [4.857, 0.524, 6.413], [4.173, 8.086, 7.022], [9.397, 3.324, 10.681], [3.883, 7.493, 8.516], [3.593, 0.827, 5.43], [7.949, 3.638, 9.959], [4.156, 9.903, 11.799], [7.056, 4.688, 12.684], [1.544, 5.079, 7.383], [6.196, 0.616, 5.515], [7.423, 6.344, 16.438], [4.132, 5.625, 10.454], [10.185, 7.68, 10.153], [0.556, 6.672, 5.657], [8.996, 0.383, 9.849], [1.743, 6.429, 10.985], [10.387, 0.167, 5.783], [2.803, 8.039, 6.162], [2.924, 4.26, 7.153], [7.759, 0.937, 10.755], [10.269, 0.291, 7.393], [5.139, 2.747, 21.513], [8.62, 1.097, 22.02], [6.217, 4.488, 22.974], [4.787, 2.908, 17.615], [1.943, 6.234, 23.95], [3.136, 4.592, 20.208], [3.39, 8.037, 20.272], [3.176, 6.99, 16.252], [6.166, 7.197, 14.932], [0.771, 8.454, 17.919], [9.243, 6.074, 18.511], [5.146, 6.221, 21.505], [9.628, 0.986, 23.728], [5.288, 0.244, 18.175], [9.187, 8.566, 17.843], [6.216, 0.988, 22.981], [8.414, 2.736, 24.075], [3.272, 7.986, 23.912], [7.105, 6.24, 22.355], [6.151, 8.682, 13.025], [3.044, 0.948, 16.114], [1.943, 9.732, 23.954], [4.238, 7.962, 22.147], [7.106, 2.737, 22.356], [1.503, 3.026, 20.276], [8.412, 6.23, 24.071], [7.588, 6.012, 20.382], [6.515, 8.076, 19.217], [8.078, 9.788, 20.458], [1.4, 8.091, 16.004], [9.63, 4.486, 23.715], [4.462, 7.615, 17.676], [8.381, 10.084, 16.593], [3.268, 0.984, 23.901], [0.191, 2.728, 23.012], [2.567, 9.623, 18.353], [7.106, 9.738, 22.359], [8.65, 4.388, 21.972], [2.684, 6.327, 22.1], [8.411, 9.732, 24.081], [0.19, 6.233, 23.015], [0.19, 9.732, 23.024], [6.215, 7.988, 22.982], [0.903, 4.481, 24.788], [4.173, 4.473, 22.062], [4.215, 1.007, 22.046], [4.758, 8.995, 18.999], [8.907, 4.417, 19.9], [1.885, 6.345, 20.113], [7.156, 1.13, 16.092], [9.628, 7.986, 23.724], [8.389, 7.861, 19.684], [3.27, 4.488, 23.9], [0.489, 4.876, 20.384], [0.241, 10.264, 18.957], [2.748, 9.728, 22.134], [0.652, 8.012, 20.038], [7.563, 2.743, 20.264], [3.534, 1.397, 17.928], [5.224, 9.717, 21.359], [0.902, 0.986, 24.797], [9.37, 0.904, 20.037], [1.968, 6.727, 18.152], [2.276, 3.756, 11.311], [10.066, 2.789, 19.424], [1.942, 2.733, 23.948], [0.901, 7.98, 24.796], [8.582, 7.849, 21.933], [1.814, 9.98, 20.254], [9.88, 10.444, 15.417], [0.794, 1.128, 20.929], [2.683, 2.766, 22.069], [7.258, 8.876, 15.407], [4.28, 8.203, 15.0], [8.512, 3.921, 13.091], [6.746, 2.081, 18.049], [0.062, 2.486, 16.756], [8.583, 0.896, 18.179], [1.791, 10.059, 14.448], [4.942, 5.798, 15.72], [0.327, 2.745, 12.849], [1.992, 2.594, 18.439], [5.431, 5.425, 18.554], [0.447, 5.817, 14.185], [8.708, 9.222, 13.176], [5.261, 0.244, 14.826], [4.004, 4.237, 14.506], [2.802, 2.537, 13.694], [3.369, 0.869, 20.139]]}, "structure_after_r2SCAN": {"cell_angstrom": [10.5, 10.5, 30.0], "elements": "O O Si O Si Si Si O O O O Si O O O O O O O Si O Si O Si O Si Si O O Si O Si O O O O O Si O O Si O Si Si O O Si O O O O Si Si O O O Si O Si O O O O O O O O Si O Si Si O O O O O Hf O O Hf Hf Hf O O Hf O O O O O Hf O O Hf Hf Hf Hf O O O O O Hf O Hf O O O Hf O O O O O O O Hf Hf Hf Hf Hf O Hf Hf O O O O O O Hf O O Hf O O O Hf O O Hf O O O O O O Y Ba O Ba O O O Ba Ba Ba Ba Y O O", "tags": "10101110010010010110101010010010010000111011101000000100111001110110001011212111111121122221121212111121122121122222111111212111111121111221111111111111111111111", "positions_angstrom": [[3.578, 0.96, 9.848], [4.858, 1.587, 7.671], [4.897, 6.733, 9.568], [4.294, 5.002, 6.75], [9.038, 5.337, 16.934], [1.966, 2.479, 12.347], [1.149, 7.83, 11.035], [9.667, 4.363, 6.154], [8.791, 8.791, 8.297], [8.528, 1.35, 12.154], [9.619, 6.216, 7.817], [8.195, 3.984, 6.775], [3.263, 5.415, 12.941], [8.882, 0.385, 5.203], [7.023, 5.058, 6.419], [7.28, 6.17, 13.29], [2.601, 3.229, 5.938], [2.0, 0.904, 11.792], [7.088, 2.273, 10.114], [2.325, 1.642, 6.039], [10.084, 4.68, 15.922], [7.65, 1.052, 6.048], [0.769, 8.17, 12.551], [9.894, 7.629, 8.554], [2.079, 9.101, 10.462], [5.708, 5.776, 7.006], [1.197, 8.036, 6.278], [7.36, 4.769, 10.919], [0.794, 8.129, 7.875], [0.125, 5.529, 6.723], [5.544, 7.884, 10.508], [8.999, 10.402, 8.303], [2.305, 1.253, 7.642], [2.702, 5.117, 15.593], [0.942, 1.291, 5.296], [7.701, 0.554, 7.6], [5.988, 5.991, 8.594], [3.509, 1.893, 8.549], [6.704, 10.264, 10.923], [5.958, 3.822, 13.078], [2.931, 5.227, 11.406], [0.524, 9.231, 5.425], [5.695, 9.107, 11.566], [2.944, 10.411, 10.903], [8.349, 4.088, 17.826], [8.339, 3.732, 8.371], [9.395, 2.789, 12.203], [3.242, 3.494, 8.558], [4.696, 9.592, 7.115], [5.389, 7.23, 6.345], [7.774, 2.646, 5.996], [4.857, 0.524, 6.413], [4.173, 8.086, 7.022], [9.453, 3.252, 10.641], [3.883, 7.493, 8.516], [3.593, 0.827, 5.43], [8.008, 3.632, 9.954], [4.216, 9.846, 11.783], [7.202, 4.696, 12.619], [1.544, 5.079, 7.383], [6.196, 0.616, 5.515], [7.869, 6.242, 16.291], [4.172, 5.566, 10.404], [10.25, 7.67, 10.147], [0.556, 6.672, 5.657], [9.021, 0.395, 9.838], [1.804, 6.341, 10.941], [10.387, 0.167, 5.783], [2.803, 8.039, 6.162], [2.924, 4.26, 7.153], [7.761, 0.951, 10.725], [10.269, 0.291, 7.393], [5.798, 2.671, 21.281], [9.289, 1.02, 21.803], [6.879, 4.415, 22.755], [5.391, 2.832, 17.361], [2.604, 6.161, 23.732], [3.752, 4.541, 20.023], [4.051, 7.942, 20.05], [3.605, 6.834, 16.159], [6.492, 7.157, 14.905], [1.31, 8.375, 17.782], [9.836, 6.007, 18.252], [5.802, 6.141, 21.294], [10.29, 0.913, 23.51], [5.878, 0.145, 17.811], [9.747, 8.517, 17.654], [6.878, 0.915, 22.763], [9.076, 2.662, 23.857], [3.934, 7.913, 23.694], [7.767, 6.167, 22.137], [6.374, 8.742, 12.942], [3.494, 0.989, 15.954], [2.605, 9.659, 23.736], [4.909, 7.898, 21.932], [7.768, 2.664, 22.138], [2.108, 2.999, 20.105], [9.074, 6.157, 23.852], [8.22, 5.946, 20.166], [7.083, 8.026, 19.032], [8.705, 9.728, 20.238], [1.832, 7.921, 15.857], [10.291, 4.413, 23.497], [5.12, 7.55, 17.384], [8.936, 10.016, 16.383], [3.93, 0.911, 23.683], [0.853, 2.655, 22.794], [3.159, 9.506, 18.125], [7.768, 9.665, 22.14], [9.301, 4.318, 21.75], [3.356, 6.259, 21.902], [9.073, 9.659, 23.863], [0.852, 6.16, 22.796], [0.852, 9.659, 22.805], [6.877, 7.915, 22.764], [1.565, 4.408, 24.57], [4.838, 4.395, 21.86], [4.883, 0.922, 21.832], [5.325, 8.927, 18.725], [9.53, 4.35, 19.679], [2.513, 6.287, 19.974], [7.776, 1.098, 15.84], [10.29, 7.913, 23.506], [8.95, 7.806, 19.471], [3.932, 4.415, 23.682], [1.093, 4.844, 20.187], [0.863, 10.206, 18.734], [3.401, 9.655, 21.911], [1.29, 7.966, 19.876], [8.239, 2.631, 20.052], [4.144, 1.349, 17.739], [5.884, 9.649, 21.168], [1.564, 0.913, 24.579], [9.991, 0.873, 19.802], [2.59, 6.655, 18.014], [2.327, 3.668, 11.262], [10.707, 2.743, 19.186], [2.604, 2.66, 23.73], [1.563, 7.907, 24.577], [9.226, 7.786, 21.711], [2.441, 9.922, 20.047], [10.369, 10.275, 15.131], [1.439, 1.072, 20.702], [3.345, 2.68, 21.845], [7.682, 8.822, 15.293], [4.614, 8.12, 14.876], [8.625, 3.913, 13.046], [7.374, 2.028, 17.789], [0.842, 2.47, 16.466], [9.195, 0.828, 17.945], [2.334, 9.862, 14.318], [5.293, 5.661, 15.56], [0.379, 2.631, 12.792], [2.65, 2.557, 18.301], [5.984, 5.361, 18.399], [0.802, 5.882, 14.141], [8.984, 9.212, 12.991], [5.77, 0.218, 14.791], [4.236, 4.078, 14.451], [2.833, 2.502, 13.667], [4.076, 0.7, 19.886]]}, "run_times": ["melt and quench of 2 cells with the learned potential PET-MAD, 64 runs (161 atoms): 1,936 to 6,638 s each on 4 vCPUs (AMD EPYC, Intel Xeon).", "r²SCAN relaxation, 128 runs (161 atoms): 107 to 960 s each on 16 vCPUs (AMD EPYC, Intel Xeon).", "HSE06 single point, 4 runs (161 atoms): 423 to 945 s each on 16 vCPUs (AMD EPYC, Intel Xeon)."]}